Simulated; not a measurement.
{"formula": "Na6(PF6)F6", "space_group": "P-1", "property": "altermagnetism and spin splitting", "method": {"name": "r²SCAN", "program": "dft", "known_error": "Its classing of a given order agreed with a second analysis for all 137 antiferromagnets in our tests, so it is as sure as the calculated order and structure."}, "notes": ["These values belong to the calculated collinear order, which may well not be the real one, and another order would have others.", "The remaining notes are on the crystal's structure and ground state.", "Where the moments lie on non-metals, the gap in r²SCAN can be far narrower than a hybrid functional's.", "r²SCAN can choose the wrong magnetic order, or give one to a crystal that really has none."], "caution": "The crystal's structure or ground state is in some doubt; see the notes after the results.", "values": {"is_altermagnet": false, "largest_spin_moment_within_a_sphere_μB": 0.43}, "structure": {"cell": {"a": 6.263, "b": 6.381, "c": 6.851, "alpha": 98.48, "beta": 106.56, "gamma": 92.28}, "sites": [["Na", "2i", 0.1961, 0.5977, 0.3345], ["Na", "2i", 0.3398, 0.1426, 0.5754], ["Na", "2i", 0.3976, 0.6797, 0.8593], ["P", "1a", 0, 0, 0], ["F", "2i", 0.018, 0.2527, 0.0871], ["F", "2i", 0.0918, 0.9527, 0.2345], ["F", "2i", 0.1324, 0.4328, 0.5934], ["F", "2i", 0.2523, 0.0224, 0.9854], ["F", "2i", 0.4159, 0.8176, 0.5951], ["F", "2i", 0.4463, 0.6214, 0.1751]], "relaxed_in": "r²SCAN", "starting_structure": "a calculated one from the Alexandria database"}, "ground_state": {"method": "r²SCAN", "program": "dft", "energy_above_hull_meV_per_atom": 62, "magnetic_order": "antiferromagnetic", "kind_of_order_is_decided_in_this_method": false}, "notes_on_the_results": {"notes": ["In the calculated order, spins are parallel out to 2.09 Å, and opposed in all of the F3–F3 pairs at 5.19 Å and in all at 5.56 Å. An element's sites are numbered as they come in the structure. The real crystal's pattern can be another.", "It isn't an altermagnet, since a translation takes one spin's atoms to the other's, which makes the two spins' bands the same at every k-point. None of the orders that were searched is one.", "The remaining notes are on the crystal's structure and ground state.", "The crystal's relaxation began in space group R-3 with 19 atoms in the primitive cell, and didn't keep that symmetry.", "The magnetic order is undecided, since the lowest states are too close to rank with confidence.", "Against the structure on which the magnetic orders were first compared, the lowest one's relaxation strains the crystal by up to 10.9% and shifts atoms by up to 0.37 Å.", "Relaxed from the crystal's structure, a start with parallel spins ends as low or lower, so the magnetic order is in doubt."]}}